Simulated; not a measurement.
{"formula": "Zr3Ni7P4", "space_group": "C2/m", "property": "optical response and colour of a metal", "method": {"name": "r²SCAN", "program": "dft", "known_error": "In our tests on 21 metals, its reflectance near 633 nm missed the measured one by 4 percentage points in the median, but by 19 to 28 in copper, TiN and AuAl₂, and in an earlier test by 38 in VN."}, "notes": ["The spectrum is that of independent particles, without local fields or spin–orbit coupling. The free electrons' damping isn't calculated, but taken as 0.1 eV. The transitions between bands are smeared by 0.1 eV, and their lifetimes, which would smooth peaks and dips, are left out.", "A reflectance is a flat surface's at normal incidence, and the colour is that of its mirror reflection in daylight. They and ε are means over polarisations. The film is free-standing and has that mean ε, and the sunlight is AM1.5G. The sphere is far smaller than the wavelength, and a value for a range is a mean over photon energy.", "The lowest plasmon is taken as the first energy at which ε₁ rises through zero with an ε₂ under 2, or under 5 if that zero is sharp. The strongest peak of energy loss can lie far higher. Over 8 eV ε₁ often grazes zero, so the plasmon can be many eV wide, and another zero could have counted. Its energy hasn't been tested against measurement."], "values": {"unscreened_plasma_energy_of_free_electrons_eV": 2.1, "least_unscreened_plasma_energy_over_polarisations_eV": 1.67, "polarisation_of_plasmon_and_onset": "in the direction in which the crystal conducts best", "lowest_plasmon_eV": 20.27, "interband_onset_eV": null, "reflectance_percent": {"450 nm": 47, "550 nm": 50, "633 nm": 51, "650 nm": 51}, "permittivity_at_633_nm": {"ε1": 6.0, "ε2": 21}, "interband_ε2": {"0.5 eV": 52, "0.75 eV": 34, "1 eV": 28, "1.25 eV": 29, "1.5 eV": 24, "2 eV": 21, "3 eV": 15, "5 eV": 9.3}, "colour_CIELAB": {"L*": 76, "a*": 1, "b*": 3, "C*": 3}, "sunlight_absorbed_by_an_opaque_piece_percent": 48, "daylight_through_a_10_nm_film_percent": 23, "width_of_hyperbolic_range_eV": 0.0, "absorption_of_a_small_sphere_in_water_um2_per_um3": {"400 to 700 nm": 13, "700 to 1350 nm": 4.6}, "mean_interband_ε2_from_800_to_2500_nm": 32}, "structure": {"cell": {"a": 14, "b": 3.668, "c": 8.574, "beta": 125.61}, "sites": [["Zr", "2a", 0, 0, 0], ["Zr", "4i", 0.3201, 0, 0.3232], ["Ni", "2c", 0, 0, 0.5], ["Ni", "4i", 0.1664, 0, 0.4258], ["Ni", "4i", 0.3116, 0, 0.9786], ["Ni", "4i", 0.49, 0, 0.7094], ["P", "4i", 0.1095, 0, 0.8253], ["P", "4i", 0.3401, 0, 0.7384]], "relaxed_in": "r²SCAN", "starting_structure": "a guess, made by putting other elements into another crystal's structure, and relaxing or resizing it with learned potentials"}, "ground_state": {"method": "r²SCAN", "program": "dft", "energy_above_hull_meV_per_atom": 0, "magnetic_order": "none"}, "notes_on_the_results": {"notes": ["The free electrons' plasma energy is 2.10 eV (2.3 at 8° from c, 2.2 along b and 1.7 nearly perpendicular to the bc plane). The plasmon is given for light polarised in the direction in which the crystal conducts best. That polarisation's ε₁ first rises through zero at 0.57 eV, but with an ε₂ of 48 that is too damped to count as a plasmon. The lowest zero that is sharp, or has little loss, is the plasmon at 20.27 eV.", "For light polarised in the direction in which the crystal conducts best, the ε₂ of the transitions between bands is already over 1 at 0.3 eV, the lowest energy that is looked at, so no onset is given. A clear window, in which it stays under 1 just above the plasmon, is looked for only where the plasmon lies under 5 eV.", "At 633 nm, depending on the polarisation, the reflectance runs from 49 to 52%, a contrast of 3 points.", "The absorption of a small sphere of it in water has no strong, clear peak between 0.5 and 5 eV, but rises to 46 μm² per μm³ by 5 eV. The sphere's plasmon needs ε₁ near −3.5 and a small ε₂.", "From 6.12 eV to 7.77 eV, ε₁ is negative for one polarisation and positive for another, and that is the widest of several such stretches. But to count as hyperbolic it has to be larger in size than ε₂ in both, and no such range is 0.05 eV wide. Within that stretch it comes nearest at 6.79 eV, where ε is −0.66 + 7.7i along b and 0.69 + 7.9i at 8° from c."]}, "run_times": {"this_property": ["r²SCAN single point with independent-particle optics (14 atoms, 375 k-points, 199 bands, k·p interpolation between the k-points): 1.8 min on 16 vCPUs (Intel Xeon)."]}}